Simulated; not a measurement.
{"material": "amorphous SiO₂/largely crystalline HfO₂ with an oxide layer of 75% Dy and 25% Ce", "family": "dipole layers between amorphous silica and largely crystalline hafnia", "design": {"dopant": "Ce", "codopant": "Dy", "share": 75}, "added_cations_1e14_per_cm2": {"Ce": 1.81, "Dy": 5.44}, "method": "Learned potentials made this structure. NEP89 quenched the two films, and PET-MAD relaxed them, and then, with every mass set to 25 u, melted the middle of the stack at 5000 K, held it at 3200 K for 4.5 ps, cooled it to 1400 K in 9 ps and then to 100 K, and relaxed it. r²SCAN in our DFT code at 500 eV (PAW, Γ point, dipole correction) then relaxed it for up to 12 steps, towards 0.12 eV/Å. Atoms tagged 0 stayed where the potentials put them, and those tagged 2 moved as one body. The undoped stacks' and crystalline oxides' values were calculated beforehand in our DFT code, with the same PAW files. A threshold shift is the vacuum step of a blank, which is the same stack with a layer of HfO₂, less this stack's. The learned potential is poor for open 4f shells, so it melted Y in place of Dy, and only the DFT relaxation tells the two apart. There Dy is trivalent, with its 4f electrons held in the core, so their levels are left out of the gap.", "check_against_measurements": "This method missed its check: for six elements, differences between mean shifts were 0.32 V off, where 0.25 was allowed and predicting no change gives 0.44. That supports a large change's direction, and not its size. The other quantities are unchecked. No measured shift was compared for Ce. Measured with Dy alone, in other stacks: about −0.25 V from a 1 nm cap, of which an unknown share reached the interface (Van Elshocht et al., Journal of Vacuum Science and Technology B 27, 209, 2009).", "limits": "There is no silicon channel, gate metal or fixed charge, and the layer was put at the interface by hand. The potentials have no explicit long-range electrostatics. PET-MAD's energies favour large dipoles more than r²SCAN's do, so it probably exaggerates differences between layers. The slab's free faces can set its gap. The melt's height is fixed by an assumed volume for each oxide, which the added thickness mostly repeats.", "note": "This is one small glass. Its step scatters from glass to glass by 0.6 to 1.2 V, depending on the layer, so only the mean of many is a prediction. A state's shares are as our DFT code divides it among the atoms, and another division would give other shares.", "caution": "Some of these results are doubtful; see the notes after them.", "zero_of_the_shifts": "The blank only adds HfO₂ to HfO₂, which should shift nothing, yet its vacuum step lies 0.26 ± 0.05 V from that of the stack with no layer, for an unknown cause. So the zero of these shifts is unsure by about that much, and those from the blank were mostly more negative than the measured ones.", "threshold_shift_of_all_cells_V": {"mean": -0.515, "standard_error": 0.065, "cells": 123, "mean_from_the_stack_with_no_layer": -0.246}, "r2SCAN": {"vacuum_step_hafnia_less_silica_eV": -0.796, "slab_gap_eV": 1.14, "highest_filled_state_shares": {"O": 0.96, "Si": 0.0, "Hf": 0.04, "Dy": 0.0, "Ce": 0.0}, "lowest_empty_state_shares": {"O": 0.05, "Si": 0.0, "Hf": 0.0, "Dy": 0.0, "Ce": 0.95}, "threshold_shift_V": -0.728, "largest_force_left_eV_per_angstrom": 0.053, "dopants": {"Ce": {"effective_coordination_number": 5.89, "oxygen_bond_angstrom": 2.307, "share_of_its_oxygens_on_Si": 0.0, "share_of_its_oxygens_on_Hf": 1.0}, "Dy": {"effective_coordination_number": 5.15, "oxygen_bond_angstrom": 2.271, "share_of_its_oxygens_on_Si": 0.54, "share_of_its_oxygens_on_Hf": 0.65}}, "Si_O_Si_bridges": 41, "oxygens_on_one_Si": 14, "O_O_bonds": 0}, "structure_from_the_learned_potentials": {"cell_angstrom": [10.5, 10.5, 29.0], "elements": "O Si Si O O O Si O O O O Si O Si Si O Si Si O O O Si Si O O O O O O O O O Si O O O Si Si O O O Si O O O O Si O Si O Si O O O O Si O O Si Si O O Si Si O O Si O Si O O O Hf O O Hf O O Hf O O O Hf Hf Hf O O Hf O O Hf O O Hf O O O Hf O O O O O O Hf Hf O O O O O O O O O O O Hf Hf O O O O O O Hf Hf O O Hf O O Hf Hf Hf O O O O Hf O Hf Hf Hf Dy Dy Dy Dy O O O Ce Dy Dy O O O O O O Ce O O O O", "tags": "110111100111101011111011101101111001010000000011000001100111110010010000122122112221122122111222111111122111211212221221112122122211222221111221111111111111111111111", "positions_angstrom": [[1.586, 2.634, 9.468], [1.646, 7.99, 9.282], [0.545, 3.571, 8.732], [9.693, 4.992, 14.18], [10.469, 4.654, 9.81], [8.542, 3.655, 12.106], [4.787, 1.978, 11.641], [4.433, 6.752, 5.145], [5.133, 9.379, 5.641], [9.954, 1.232, 10.215], [4.852, 5.506, 9.402], [9.996, 6.093, 10.32], [3.329, 2.509, 12.075], [8.955, 9.348, 6.782], [5.353, 9.553, 11.78], [5.259, 4.156, 5.201], [8.211, 9.684, 12.365], [7.782, 1.119, 14.5], [0.8, 9.756, 15.52], [4.961, 1.689, 10.04], [9.799, 5.887, 11.92], [8.358, 6.497, 8.035], [2.587, 8.246, 11.952], [5.905, 3.066, 12.076], [1.074, 3.35, 15.495], [4.256, 7.725, 7.582], [8.597, 6.475, 9.625], [0.317, 7.421, 9.968], [6.817, 6.023, 7.959], [6.735, 8.934, 12.322], [8.008, 0.73, 12.888], [8.925, 8.739, 13.49], [5.84, 0.511, 9.32], [9.848, 2.943, 7.758], [9.446, 10.3, 7.996], [4.201, 8.52, 12.219], [4.066, 5.213, 5.579], [1.851, 10.056, 14.304], [5.896, 3.523, 7.611], [5.955, 1.586, 5.686], [10.474, 4.151, 5.468], [6.244, 3.152, 6.065], [1.408, 8.662, 7.818], [2.59, 8.597, 5.578], [10.284, 9.016, 5.856], [8.441, 7.936, 7.355], [7.07, 4.07, 11.522], [1.653, 9.044, 13.005], [6.064, 0.06, 6.299], [7.864, 3.404, 5.879], [1.165, 8.214, 6.285], [2.559, 4.74, 5.131], [1.379, 4.453, 7.634], [7.418, 0.829, 9.38], [6.979, 2.392, 15.067], [1.242, 4.994, 6.083], [0.971, 6.608, 6.114], [2.543, 6.654, 9.172], [9.892, 4.388, 12.708], [8.931, 0.228, 9.558], [5.462, 9.674, 10.173], [7.004, 4.091, 9.894], [9.262, 3.897, 6.543], [3.867, 6.323, 8.372], [2.271, 8.945, 10.459], [5.434, 0.229, 7.799], [4.122, 8.143, 5.984], [8.752, 9.605, 10.814], [6.134, 4.733, 8.672], [9.126, 5.378, 7.185], [7.634, 10.082, 6.142], [3.843, 5.244, 7.178], [10.38, 2.02, 16.565], [5.499, 7.64, 22.052], [5.498, 10.363, 21.858], [6.83, 3.168, 17.064], [8.998, 7.639, 22.05], [7.25, 5.153, 23.813], [9.788, 5.454, 16.26], [9.325, 1.094, 15.074], [9.001, 10.362, 21.859], [0.248, 2.712, 23.863], [8.998, 3.86, 23.44], [9.127, 4.886, 19.757], [9.129, 0.232, 19.634], [3.747, 5.154, 23.814], [8.996, 2.388, 22.05], [4.324, 7.881, 18.547], [3.748, 7.962, 23.865], [7.248, 2.712, 23.869], [7.61, 7.627, 18.759], [8.96, 6.032, 18.1], [7.418, 3.903, 19.104], [9.0, 9.109, 23.442], [0.249, 7.961, 23.865], [0.249, 10.404, 23.816], [9.471, 0.567, 17.681], [1.814, 2.44, 19.645], [7.88, 5.845, 15.597], [5.563, 4.514, 16.213], [5.817, 6.337, 18.283], [0.116, 6.389, 20.244], [2.838, 4.14, 19.089], [0.247, 5.154, 23.814], [1.999, 3.859, 23.44], [2.358, 2.979, 13.988], [3.866, 6.391, 20.064], [7.334, 6.207, 20.274], [7.248, 10.402, 23.816], [1.373, 5.608, 17.284], [3.587, 1.446, 20.182], [9.0, 5.113, 21.856], [1.637, 2.049, 17.728], [1.999, 10.362, 21.859], [5.499, 5.114, 21.857], [5.499, 2.388, 22.053], [9.05, 8.851, 19.2], [5.499, 3.86, 23.44], [7.248, 6.524, 22.34], [0.296, 3.862, 19.586], [3.344, 4.668, 14.29], [0.287, 1.177, 20.223], [1.999, 2.388, 22.051], [7.25, 8.088, 16.838], [3.748, 2.712, 23.866], [3.748, 1.273, 22.342], [5.657, 4.902, 19.684], [7.249, 7.961, 23.867], [1.998, 5.113, 21.857], [1.999, 9.109, 23.441], [9.036, 3.448, 16.902], [4.252, 9.841, 17.816], [0.248, 6.524, 22.339], [5.499, 9.11, 23.442], [0.247, 1.273, 22.34], [1.998, 7.64, 22.049], [3.748, 10.403, 23.817], [6.184, 1.312, 17.437], [10.237, 7.366, 15.931], [1.798, 5.897, 19.33], [7.38, 1.063, 20.155], [7.248, 1.274, 22.342], [3.748, 6.524, 22.339], [6.012, 6.492, 16.117], [1.206, 1.642, 11.247], [1.876, 7.844, 16.416], [7.976, 6.655, 13.535], [4.451, 5.88, 12.883], [2.56, 6.67, 12.115], [4.08, 7.215, 16.636], [6.651, 5.505, 12.14], [3.284, 3.842, 16.868], [9.064, 9.329, 15.864], [4.929, 0.285, 15.844], [5.804, 6.923, 14.213], [3.247, 9.62, 15.005], [0.7, 3.447, 12.556], [3.636, 2.171, 15.476], [7.048, 10.291, 15.125], [2.264, 7.785, 18.56], [5.387, 0.52, 19.348], [6.013, 8.77, 19.405], [5.104, 3.455, 18.393], [5.049, 0.536, 12.406], [1.68, 1.016, 13.619]]}, "structure_after_r2SCAN": {"cell_angstrom": [10.5, 10.5, 29.0], "elements": "O Si Si O O O Si O O O O Si O Si Si O Si Si O O O Si Si O O O O O O O O O Si O O O Si Si O O O Si O O O O Si O Si O Si O O O O Si O O Si Si O O Si Si O O Si O Si O O O Hf O O Hf O O Hf O O O Hf Hf Hf O O Hf O O Hf O O Hf O O O Hf O O O O O O Hf Hf O O O O O O O O O O O Hf Hf O O O O O O Hf Hf O O Hf O O Hf Hf Hf O O O O Hf O Hf Hf Hf Dy Dy Dy Dy O O O Ce Dy Dy O O O O O O Ce O O O O", "tags": "110111100111101011111011101101111001010000000011000001100111110010010000122122112221122122111222111111122111211212221221112122122211222221111221111111111111111111111", "positions_angstrom": [[1.588, 2.625, 9.448], [1.657, 7.999, 9.268], [0.545, 3.571, 8.732], [9.704, 4.98, 14.096], [10.482, 4.669, 9.795], [8.57, 3.648, 12.03], [4.812, 2.024, 11.585], [4.433, 6.752, 5.145], [5.133, 9.379, 5.641], [9.93, 1.258, 10.202], [4.854, 5.509, 9.41], [10.014, 6.111, 10.29], [3.348, 2.566, 11.954], [8.955, 9.348, 6.782], [5.358, 9.598, 11.756], [5.259, 4.156, 5.201], [8.216, 9.728, 12.267], [7.833, 1.236, 14.296], [0.801, 9.874, 15.426], [4.989, 1.729, 9.995], [9.815, 5.91, 11.885], [8.358, 6.497, 8.035], [2.58, 8.307, 11.902], [5.919, 3.11, 12.041], [1.158, 3.466, 15.345], [4.256, 7.725, 7.582], [8.605, 6.484, 9.618], [0.325, 7.443, 9.954], [6.817, 6.023, 7.959], [6.741, 8.978, 12.281], [8.001, 0.798, 12.694], [8.952, 8.824, 13.398], [5.857, 0.54, 9.3], [9.848, 2.943, 7.758], [9.446, 10.3, 7.996], [4.191, 8.577, 12.169], [4.066, 5.213, 5.579], [1.85, 10.138, 14.205], [5.896, 3.523, 7.611], [5.955, 1.586, 5.686], [10.474, 4.151, 5.468], [6.244, 3.152, 6.065], [1.408, 8.662, 7.818], [2.59, 8.597, 5.578], [10.284, 9.016, 5.856], [8.441, 7.936, 7.355], [7.103, 4.086, 11.474], [1.618, 9.126, 12.911], [6.064, 0.06, 6.299], [7.864, 3.404, 5.879], [1.165, 8.214, 6.285], [2.559, 4.74, 5.131], [1.379, 4.453, 7.634], [7.428, 0.872, 9.34], [7.064, 2.534, 14.846], [1.242, 4.994, 6.083], [0.971, 6.608, 6.114], [2.543, 6.654, 9.166], [9.904, 4.393, 12.628], [8.928, 0.249, 9.524], [5.473, 9.712, 10.154], [7.03, 4.07, 9.852], [9.262, 3.897, 6.543], [3.867, 6.323, 8.372], [2.281, 8.995, 10.403], [5.434, 0.229, 7.799], [4.122, 8.143, 5.984], [8.742, 9.591, 10.72], [6.134, 4.733, 8.672], [9.126, 5.378, 7.185], [7.634, 10.082, 6.142], [3.843, 5.244, 7.178], [10.413, 2.109, 16.337], [5.472, 7.734, 21.783], [5.471, 10.457, 21.589], [6.851, 3.278, 16.826], [8.971, 7.733, 21.781], [7.223, 5.247, 23.544], [9.811, 5.54, 16.107], [9.388, 1.204, 14.822], [8.974, 10.457, 21.59], [0.221, 2.806, 23.594], [8.972, 3.954, 23.171], [9.114, 4.963, 19.515], [9.114, 0.317, 19.381], [3.721, 5.248, 23.544], [8.97, 2.483, 21.781], [4.293, 7.955, 18.296], [3.721, 8.056, 23.596], [7.221, 2.806, 23.6], [7.586, 7.713, 18.498], [8.918, 6.134, 17.884], [7.396, 3.997, 18.852], [8.973, 9.203, 23.173], [0.222, 8.056, 23.596], [0.222, 10.498, 23.547], [9.425, 0.708, 17.437], [1.806, 2.52, 19.409], [7.848, 5.87, 15.438], [5.531, 4.581, 15.973], [5.795, 6.425, 18.033], [0.074, 6.497, 19.976], [2.825, 4.23, 18.834], [0.22, 5.248, 23.544], [1.972, 3.953, 23.171], [2.398, 3.074, 13.82], [3.859, 6.462, 19.812], [7.308, 6.298, 20.013], [7.221, 10.496, 23.547], [1.316, 5.731, 17.087], [3.58, 1.541, 19.916], [8.973, 5.207, 21.587], [1.654, 2.102, 17.511], [1.972, 10.456, 21.59], [5.472, 5.208, 21.588], [5.472, 2.483, 21.784], [9.032, 8.963, 18.817], [5.472, 3.954, 23.171], [7.221, 6.619, 22.071], [0.308, 3.981, 19.348], [3.39, 4.752, 14.109], [0.256, 1.286, 19.954], [1.972, 2.482, 21.782], [7.206, 8.169, 16.581], [3.722, 2.807, 23.597], [3.721, 1.367, 22.072], [5.642, 5.014, 19.448], [7.222, 8.055, 23.598], [1.971, 5.207, 21.588], [1.972, 9.203, 23.172], [9.086, 3.532, 16.727], [4.274, 9.917, 17.558], [0.221, 6.618, 22.07], [5.472, 9.204, 23.173], [0.22, 1.368, 22.071], [1.971, 7.734, 21.78], [3.722, 10.497, 23.548], [6.159, 1.439, 17.205], [10.197, 7.452, 15.693], [1.773, 5.981, 19.123], [7.367, 1.149, 19.878], [7.221, 1.368, 22.073], [3.721, 6.619, 22.07], [5.989, 6.557, 15.89], [1.212, 1.596, 11.2], [1.84, 7.926, 16.228], [8.025, 6.726, 13.426], [4.491, 5.928, 12.683], [2.546, 6.735, 12.044], [4.016, 7.232, 16.422], [6.72, 5.546, 12.036], [3.331, 3.941, 16.663], [9.055, 9.44, 15.736], [4.951, 0.38, 15.611], [5.802, 6.997, 14.0], [3.248, 9.67, 14.864], [0.711, 3.459, 12.441], [3.685, 2.26, 15.286], [7.091, 10.438, 14.963], [2.246, 7.889, 18.354], [5.374, 0.575, 19.101], [5.986, 8.852, 19.166], [5.083, 3.572, 18.141], [5.045, 0.587, 12.381], [1.705, 1.094, 13.521]]}, "notes_on_the_results": {"known_limit": "Where our DFT code holds a lanthanide's 4f shell in the core, it uses pslibrary's PAW files with an added f projector. That projector was set by agreement with VASP, so a repeat in VASP isn't wholly independent. "}, "run_times": ["melt and quench of 2 cells with the learned potential PET-MAD, 64 runs (165 atoms): 2,135 to 6,013 s each on 4 vCPUs (AMD EPYC, Intel Xeon).", "r²SCAN relaxation in our DFT code, 128 runs (165 atoms): 300 to 4,334 s each on 16 vCPUs (AMD EPYC, Intel Xeon).", "HSE06 single point in our DFT code, 4 runs (165 atoms): 596 to 1,143 s each on 16 vCPUs (AMD EPYC, Intel Xeon)."]}